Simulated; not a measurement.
{"formula": "Ga2Al4O9", "space_group": "P-3c1", "property": "refractive index and optical absorption", "method": {"name": "r²SCAN by independent particles, moved to HSE06's gap, without excitons, local fields, phonons or spin–orbit coupling", "program": "dft", "known_error": "In our tests on 54 crystals with direct gaps over 1.2 eV, it missed the refractive index measured below the gap by 3% on average, while Abbe numbers were about a quarter too high, and absorption near the edge was often only half the measured."}, "notes": ["The onsets share the error of HSE06's gap. In our tests on 19 crystals other than halides to which it gave over 6 eV, HSE06 missed the measured gap, mostly an edge of absorption, by 0.65 eV on average, and was usually too narrow.", "The remaining notes are on the crystal's structure and ground state.", "The gap in r²SCAN is typically 20 to 30% too narrow, by our tests."], "structure": {"cell": {"a": 4.834, "c": 13.153}, "sites": [["Ga", "4c", 0, 0, 0.1448], ["Al", "4d", "1/3", "2/3", 0.0181], ["Al", "4d", "1/3", "2/3", 0.3142], ["O", "6f", 0.3159, 0, 0.25], ["O", "12g", 0.0275, 0.3713, 0.918]], "relaxed_in": "r²SCAN", "starting_structure": "a calculated one from the Alexandria database"}, "values": {"refractive_index_at_long_wavelengths": 1.78, "electronic_permittivity": 3.16, "refractive_index_at_589_nm": 1.79, "refractive_index_at_589_nm_by_polarisation": {"across c": 1.8, "along c": 1.78}, "birefringence_at_long_wavelengths": 0.018, "birefringence_at_589_nm": 0.018, "abbe_number": 75, "onset_of_direct_absorption_at_1_per_μm_eV": 6.72, "onset_above_band_gap_eV": 0.09, "onset_of_direct_absorption_at_10_per_μm_eV": 7.33, "direct_absorption_at_589_nm_per_μm": 0, "efficiency_of_an_ideal_solar_cell_0.5_μm_thick_by_direct_absorption_percent": 0.0}, "ground_state": {"method": "r²SCAN", "program": "dft", "energy_above_hull_meV_per_atom": 14, "magnetic_order": "none"}, "notes_on_the_results": {"notes": ["Every transition is moved up by 1.06 eV, which makes the least direct gap 6.68 eV, as in HSE06. The band gap in HSE06 is 6.63 eV, and without phonons nothing is absorbed between the two.", "The transition across r²SCAN's least direct gap, at Γ, is allowed: its Kane energy 2|p|²/m is 2.8 eV, as a mean over polarisations (4.2 across c and 0.00 along c). That is summed over the 4 transitions within about 0.03 eV of the lowest. Another strong transition lies only 0.09 eV higher, and isn't counted.", "The polarisations' onsets lie close together: their spread, from where one reaches 1 per μm to where all do, is 0.05 eV.", "Up to 14 eV, the mean ε₂, smoothed, has peaks of 3.8 at 11.4 eV and 4.2 at 13.1 eV."]}, "run_times": {"this_property": ["HSE06 single point with band energies (30 atoms, 36 k-points, bands at 1 k-point): 84 s on 16 vCPUs (AMD EPYC).", "r²SCAN single point with independent-particle optics, 2 runs (30 atoms, 72 k-points): 12 s (1 k-point for the optics, 51 empty bands) and 10 min (73 empty bands) on 4 vCPUs (AMD EPYC).", "Together these used 64 vCPU-minutes."]}}